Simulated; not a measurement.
{"material": "amorphous Ge₄₁S₅₉", "family": "infrared chalcogenide glasses", "design": {"base": "S", "second": "Ge", "second_percent": 41, "third": null, "third_percent": 0, "fourth": null, "fourth_percent": 0}, "nominal_atomic_percent": {"Ge": 41.0, "S": 59.0}, "method": "One cell of this glass, which learned potentials quenched from the melt and DFT then relaxed. One cell's values scatter about the glass's. The melts were cooled under a load, which was chosen to bring six trial glasses near their measured densities. So fast a quench leaves more disorder than a real glass has, and the composition may really crystallise or unmix. VASP then calculated the cells in r²SCAN+rVV10 at one k-point, without spin. A learned potential proposes how the ions follow a strain or a field, and directions in which it slides are pinned. That can leave one cell's modulus a fifth too high. The moduli are Voigt's averages, an upper bound. Neighbours are counted within 0.4 Å of the sum of their covalent radii but not across four-membered rings, and their means are over the atoms. The mean bond length averages each kind of bond's median. The formation energy is from the elements' crystals and molecules, with no correction. The electrons' responses are plain r²SCAN's. The spectrum is of independent electrons on a finer mesh, with the empty bands raised by HSE06's shift. Tauc's line is fitted where α is 100,000 to 400,000 per cm. The index is at 1550 nm, from that spectrum alone. The index leaves out the defects' absorption, below the Tauc gap or under 0.25 eV in r²SCAN. A nearly gapless cell's index can be a fifth from the others'.", "check_against_measurements": {"summary": "Against measurements on chalcogenide films and glasses, this method's mean error, and its root-mean-square error in a change, were: density 3% low and 4% (32 cases, and 1 with no value); Young's modulus 14% low and 20% (32 cases); index 7% high and 11% (18 cases); dielectric constant κ 4% high and 24% (8 cases, and 2 with no value); Tauc gap 22% low and 29% (27 cases). Over amorphous materials of all sorts, they were 1% high and 2% for 50 bond lengths, and 1% high and 13% for 53 coordination numbers. Between like materials the Tauc gap did no better than predicting no change. There were too few cases to judge dielectric constant κ. No formation energy or thermal conductivity was compared.", "properties": {"density": {"bar": "met", "least_change_taken_as_resolved": "10%"}, "Young's modulus": {"bar": "missed, with an error in a change of 20%, against a bar of 13% and 44% for predicting no change", "least_change_taken_as_resolved": "22%"}, "refractive index": {"bar": "missed, with an error in a change of 11%, against a bar of 3.5% and 22% for predicting no change", "least_change_taken_as_resolved": "13%"}, "mean bond length": {"bar": "missed, with an error in a change of 2.7% among films, against a bar of 2% and 22% for predicting no change", "least_change_taken_as_resolved": "4%"}, "mean coordination number": {"bar": "missed, with an error in a change of 13% (15% among films), against a bar of 10% and 69% for predicting no change", "least_change_taken_as_resolved": "17%"}}, "failed": {"Tauc gap, between like materials": "an error in a change of 29%, against a bar of 9% and 24% for predicting no change"}}, "atoms_in_the_cell": {"Ge": 41, "S": 59}, "density_g_per_cm3": 3.281, "youngs_modulus_gpa": 30.697, "mean_coordination": 2.8, "mean_bond_length_angstrom": 2.281, "formation_energy_ev_per_atom": -0.244, "static_dielectric_constant": 11.813, "refractive_index": 2.538, "tauc_gap_ev": 1.836, "bulk_modulus_gpa": 20.016, "shear_modulus_gpa": 12.334, "electronic_dielectric_constant": 6.442, "hse06_gap_between_levels_at_gamma_ev": 1.485, "failures": [], "structure_from_the_learned_potential": {"cubic_cell_side_angstrom": 13.369, "positions_angstrom": {"Ge": [[4.722, 3.35, 11.839], [10.553, 2.306, 1.749], [9.336, 5.552, 1.76], [3.184, 6.552, 5.061], [10.65, 10.423, 3.343], [4.414, 11.854, 10.099], [6.611, 4.212, 9.072], [1.738, 9.368, 4.266], [3.941, 7.065, 11.074], [7.229, 0.588, 9.91], [12.16, 8.1, 11.479], [12.3, 6.838, 0.428], [10.387, 1.849, 7.612], [5.558, 7.216, 7.307], [8.233, 12.687, 1.571], [4.461, 6.097, 0.978], [11.326, 4.473, 10.956], [0.86, 6.176, 4.255], [7.388, 10.944, 11.541], [1.83, 13.015, 12.166], [1.266, 10.482, 10.06], [10.262, 10.426, 13.259], [1.384, 3.181, 4.959], [7.926, 3.283, 12.769], [7.03, 3.156, 6.721], [11.998, 7.541, 7.936], [0.899, 11.991, 6.086], [3.623, 0.352, 5.0], [3.945, 4.999, 3.209], [12.526, 12.683, 1.407], [3.224, 11.853, 2.062], [8.851, 9.09, 5.707], [13.088, 0.605, 9.564], [12.789, 3.989, 8.943], [12.563, 4.632, 5.471], [9.884, 13.243, 4.86], [7.184, 10.321, 8.318], [4.858, 2.463, 5.413], [1.803, 5.066, 12.225], [5.491, 9.451, 2.514], [8.458, 5.928, 5.3]], "S": [[1.283, 10.867, 12.236], [6.209, 5.947, 5.597], [5.805, 9.38, 6.856], [11.766, 12.333, 3.658], [3.168, 12.319, 6.609], [8.644, 3.716, 5.23], [8.171, 1.22, 7.465], [11.519, 1.273, 5.848], [11.452, 9.444, 1.467], [3.791, 10.027, 1.044], [10.637, 3.993, 7.966], [0.152, 5.616, 7.482], [9.898, 2.301, 12.953], [6.004, 7.615, 1.173], [1.438, 11.394, 3.369], [1.679, 1.124, 4.131], [10.946, 4.311, 2.64], [8.525, 11.012, 3.213], [6.13, 1.935, 12.843], [11.11, 9.231, 5.089], [8.266, 4.018, 10.628], [1.032, 9.582, 6.32], [7.514, 4.373, 1.294], [13.028, 4.73, 12.71], [0.046, 11.864, 8.74], [3.875, 8.641, 4.333], [5.426, 5.447, 12.276], [2.787, 3.169, 12.904], [2.664, 0.249, 0.761], [3.391, 6.84, 7.277], [11.06, 10.07, 11.235], [10.016, 6.486, 13.26], [4.819, 12.715, 3.35], [0.69, 2.173, 8.312], [5.188, 3.153, 3.302], [3.342, 10.081, 9.315], [8.802, 7.01, 3.358], [3.182, 3.669, 6.281], [2.398, 5.531, 10.184], [4.753, 3.067, 9.62], [0.474, 8.409, 9.891], [0.602, 7.976, 2.961], [10.347, 12.612, 0.331], [0.006, 0.868, 11.765], [7.026, 9.218, 10.22], [1.736, 4.439, 2.877], [8.777, 12.386, 10.66], [9.374, 7.025, 6.979], [5.443, 11.908, 12.056], [8.079, 9.967, 0.038], [5.952, 12.34, 8.493], [6.299, 6.464, 9.265], [9.019, 1.209, 2.983], [2.523, 6.913, 13.359], [10.89, 0.863, 9.556], [9.163, 10.643, 7.515], [3.023, 0.203, 10.331], [12.619, 1.617, 1.7], [11.02, 6.72, 10.015]]}}, "structure_relaxed_by_dft": {"cubic_cell_side_angstrom": 13.508, "positions_angstrom": {"Ge": [[4.961, 3.517, 11.946], [10.739, 2.272, 1.766], [9.609, 5.576, 1.882], [3.191, 6.433, 4.959], [10.671, 10.573, 3.421], [4.454, 12.055, 10.252], [7.133, 4.378, 9.251], [1.733, 9.406, 4.343], [4.169, 7.182, 10.967], [7.382, 0.604, 9.947], [12.342, 8.147, 11.624], [12.57, 6.88, 0.426], [10.463, 1.82, 7.708], [5.57, 7.275, 7.312], [8.348, 12.853, 1.577], [4.434, 6.269, 0.935], [11.51, 4.499, 11.158], [0.786, 6.148, 4.31], [7.459, 11.109, 11.65], [1.833, 13.201, 12.29], [1.281, 10.6, 10.217], [10.318, 10.479, 13.452], [1.278, 3.143, 4.911], [8.095, 3.444, 13.102], [7.021, 3.284, 6.735], [12.053, 7.501, 8.002], [0.881, 12.078, 6.173], [3.506, 0.412, 4.955], [3.803, 4.94, 2.97], [12.629, 12.743, 1.39], [3.18, 11.92, 2.025], [8.876, 9.181, 5.849], [13.242, 0.594, 9.636], [12.865, 3.964, 9.051], [12.61, 4.601, 5.56], [10.028, 13.4, 4.936], [7.1, 10.415, 8.419], [4.903, 2.449, 5.184], [1.97, 5.199, 12.291], [5.453, 9.579, 2.615], [8.642, 5.95, 5.375]], "S": [[1.273, 11.053, 12.379], [6.369, 6.082, 5.581], [5.732, 9.48, 6.931], [11.869, 12.451, 3.66], [3.144, 12.491, 6.603], [8.78, 3.756, 5.248], [8.293, 1.209, 7.554], [11.636, 1.292, 5.928], [11.425, 9.465, 1.58], [3.874, 10.134, 0.989], [10.722, 3.969, 8.095], [0.069, 5.633, 7.572], [10.002, 2.295, 13.156], [6.054, 7.639, 1.496], [1.391, 11.374, 3.316], [1.462, 1.051, 4.168], [11.245, 4.262, 2.64], [8.543, 11.126, 3.219], [6.301, 2.097, 13.052], [11.135, 9.529, 5.281], [8.431, 4.531, 11.21], [1.065, 9.663, 6.407], [7.731, 4.457, 1.551], [13.328, 4.819, 12.803], [0.058, 11.963, 8.85], [3.847, 8.615, 4.329], [5.561, 5.652, 12.498], [2.967, 3.285, 12.946], [2.574, 0.241, 0.802], [3.431, 6.76, 7.18], [11.18, 10.096, 11.445], [10.266, 6.486, 13.479], [4.721, 12.808, 3.33], [0.662, 2.165, 8.356], [4.896, 3.051, 2.946], [3.377, 10.263, 9.484], [9.253, 7.065, 3.509], [3.153, 3.67, 6.066], [2.559, 5.596, 10.229], [5.163, 3.203, 9.771], [0.52, 8.52, 10.055], [0.479, 8.017, 3.114], [10.443, 12.686, 0.311], [0.006, 0.907, 11.841], [6.96, 9.374, 10.371], [1.532, 4.475, 2.799], [8.898, 12.47, 10.731], [9.493, 7.071, 7.111], [5.545, 12.167, 12.179], [8.107, 10.089, 0.021], [5.968, 12.493, 8.599], [6.153, 6.615, 9.353], [9.182, 1.215, 3.011], [2.524, 7.062, 13.489], [11.037, 0.824, 9.642], [9.107, 10.718, 7.645], [3.068, 0.277, 10.488], [12.786, 1.547, 1.627], [11.212, 6.716, 10.162]]}}, "run_times": ["melt and quench on a learned NEP in LAMMPS, and an anneal on PET-MAD-S 1.6, 6 runs (100 atoms): 898 to 923 s each on 4 vCPUs (AMD EPYC).", "r²SCAN+rVV10 relaxation in VASP, 6 runs (100 atoms): 330 to 1,461 s each on 16 vCPUs (AMD EPYC, Intel Xeon).", "r²SCAN response to a field in VASP, 4 runs (100 atoms): 911 to 4,341 s each on 16 vCPUs (AMD EPYC, Intel Xeon).", "r²SCAN+rVV10 force constants in VASP, 4 runs (100 atoms): 446 to 691 s each on 16 vCPUs (AMD EPYC, Intel Xeon).", "r²SCAN+rVV10 elastic constants in VASP, 6 runs (100 atoms): 652 to 1,124 s each on 16 vCPUs (AMD EPYC, Intel Xeon).", "HSE06 levels in VASP, 4 runs (100 atoms): 106 to 166 s each on 16 vCPUs (AMD EPYC, Intel Xeon).", "r²SCAN optical spectrum in VASP, 4 runs (100 atoms): 377 to 471 s each on 16 vCPUs (Intel Xeon)."]}